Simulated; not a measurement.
{"formula": "MgV(CO3)2", "space_group": "R-3", "property": "electric field gradients and quadrupole couplings", "method": {"name": "r²SCAN+U (U = 1 eV on V)", "program": "dft", "known_error": "In our tests on 74 crystals, none a known magnet or with a U, 83 quadrupole couplings lay typically 10% from the measured ones, but small ones can be far off, and in four salts with nearly degenerate d orbitals Fe's Mössbauer splittings were mostly 1.6 to 3 times too large."}, "notes": ["The gradients are for atoms at rest. Vzz is the tensor's principal value of largest size. A coupling is the size of eQVzz/h, for the isotope's tabulated quadrupole moment Q (Stone, IAEA, INDC(NDS)-0833, 2021).", "The gradients are those of the magnetic state, whose order, uneven filling of the orbitals or slight distortion can give a site a gradient or an asymmetry that the structure's symmetry forbids. Where it makes a site's atoms differ, the largest is given. An NQR line leaves out the hyperfine field of that order, which would split it.", "The remaining notes are on the crystal's structure and ground state.", "In our tests on oxides, the gap in r²SCAN with a U missed measured ones by 0.5 eV on average, and was about as often too wide as too narrow.", "r²SCAN+U can choose the wrong magnetic order, or give one to a crystal that really has none."], "caution": "Some of these results are doubtful; see the notes after them.", "structure": {"cell": {"a": 4.689, "c": 15.048}, "sites": [["Mg", "3a", 0, 0, 0], ["V", "3b", 0, 0, 0.5], ["C", "6c", 0, 0, 0.2515], ["O", "18f", 0.0085, 0.2782, 0.7487]], "relaxed_in": "r²SCAN+U (U = 1 eV on V)", "starting_structure": "a calculated one from the Open Quantum Materials Database"}, "values": {"sites": {"Mg": {"Vzz_1e21_V_per_m2": -0.37, "asymmetry": 0.0, "isotope": "25Mg", "quadrupole_coupling_size_MHz": 1.76, "highest_NQR_line_MHz": 0.528}, "V": {"Vzz_1e21_V_per_m2": -0.59, "asymmetry": 0.01, "Vzz_axis": "along c", "isotope": "51V", "quadrupole_coupling_size_MHz": 0.737, "highest_NQR_line_MHz": 0.158}, "C": {"Vzz_1e21_V_per_m2": 3.0, "asymmetry": 0.0}, "O": {"Vzz_1e21_V_per_m2": 12.4, "asymmetry": 0.89, "isotope": "17O", "quadrupole_coupling_size_MHz": 7.66, "highest_NQR_line_MHz": 2.07}}}, "ground_state": {"method": "r²SCAN+U", "program": "dft", "energy_above_hull_meV_per_atom": 15, "magnetic_order": "antiferromagnetic"}, "notes_on_the_results": {"notes": ["By Löwdin's projections, V's d orbitals hold 3.52 electrons, and dxy + dx²−y² − (dxz + dyz)/2 − dz² is +0.04, with z along the axis of Vzz. These counts move charge from anions to cations, so they compare only between sites with like neighbours, and to about 0.03 electron. A positive imbalance makes Vzz more positive, but uneven p orbitals, which aren't counted, often outweigh it.", "Where the asymmetry is near 1, Vzz's sign and axis say little."]}, "run_times": {"this_property": ["r²SCAN+U single point with electric field gradients (20 atoms, 224 k-points, spin-polarised): 36 s on 16 vCPUs (AMD EPYC).", "r²SCAN+U single point (20 atoms, 224 k-points, spin-polarised): 47 s on 16 vCPUs (AMD EPYC).", "Together these used 22 vCPU-minutes."]}}